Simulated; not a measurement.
{"formula": "Ca5AuZn2", "space_group": "I4/mcm", "property": "electric field gradients and quadrupole couplings", "method": {"name": "r²SCAN", "program": "dft", "known_error": "These runs use's own PAW data, which differ from the ground state's."}, "notes": ["The gradients are for atoms at rest. Vzz is the tensor's principal value of largest size. A coupling is the size of eQVzz/h, for the isotope's tabulated quadrupole moment Q (Stone, IAEA, INDC(NDS)-0833, 2021). A site's number counts its element's sites in the structure's order.", "Spin–orbit coupling is left out, which can move the gradients at and beside Au. In our tests it moved some heavy elements' by next to nothing, and Bi's in Bi₂Se₃ by over half."], "caution": "Some of these results are doubtful; see the notes after them.", "values": {"sites": {"Ca1": {"Vzz_1e21_V_per_m2": 1.46, "asymmetry": 0.0, "isotope": "43Ca", "quadrupole_coupling_size_MHz": 1.44, "highest_NQR_line_MHz": 0.308}, "Ca2": {"Vzz_1e21_V_per_m2": 1.01, "asymmetry": 0.19, "isotope": "43Ca", "quadrupole_coupling_size_MHz": 0.996, "highest_NQR_line_MHz": 0.213}, "Au": {"Vzz_1e21_V_per_m2": -12.0, "asymmetry": 0.0, "Vzz_axis": "along c", "isotope": "197Au", "quadrupole_coupling_size_MHz": 158, "highest_NQR_line_MHz": 79.2}, "Zn": {"Vzz_1e21_V_per_m2": -3.2, "asymmetry": 0.7, "isotope": "67Zn", "quadrupole_coupling_size_MHz": 9.43, "highest_NQR_line_MHz": 2.62}}}, "structure": {"cell": {"a": 7.557, "c": 15.951}, "sites": [["Ca", "4c", 0, 0, 0], ["Ca", "16l", 0.1761, 0.6761, 0.1499], ["Au", "4a", 0, 0, 0.25], ["Zn", "8h", 0.3863, 0.8863, 0]], "relaxed_in": "r²SCAN", "starting_structure": "a calculated one from the Alexandria database"}, "ground_state": {"method": "r²SCAN", "program": "dft", "energy_above_hull_meV_per_atom": 14, "magnetic_order": "none"}, "notes_on_the_results": {"notes": ["By Löwdin's projections in the DFT code, Au's d orbitals hold 9.70 electrons, and dxy + dx²−y² − (dxz + dyz)/2 − dz² is −0.01, with z along the axis of Vzz. These counts move charge from anions to cations, so they compare only between sites with like neighbours, and to about 0.03 electron. A positive imbalance makes Vzz more positive, but uneven p orbitals, which aren't counted, often outweigh it.", "The gradient at Au is less sure than the known error says. Those of linear gold(I) were 11 to 38% too small, and those of square-planar gold(III) up to 1.9 mm/s off, most of all where the measured one is near zero.", "At Ca1, Ca2 and Zn, a coarser mesh of k-points may change the gradient by up to a quarter, or by 0.04 × 10²¹ V/m² where it is small."]}, "run_times": {"this_property": ["r²SCAN single point with electric field gradients (16 atoms, 400 k-points): 59 s on 4 vCPUs (Intel Xeon).", "r²SCAN single point with electric field gradients on a coarser k-mesh as a check (16 atoms, 200 k-points): 58 s on 4 vCPUs (Intel Xeon).", "r²SCAN single point (16 atoms, 200 k-points): 41 s on 4 vCPUs (AMD EPYC).", "Together these used 11 vCPU-minutes."]}}